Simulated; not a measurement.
{"formula": "Ba2Mn2Sb2O", "space_group": "P6_3/mmc", "property": "magnetic ground state among collinear orders", "method": {"name": "r²SCAN+rVV10", "program": "dft", "known_error": "On insulators without a U in our tests, it told rightly whether a magnet has a net moment or is an antiferromagnet in 124 of 135, missed measured ordered moments by 0.4 μB on average, and gave an order to 9 of 22 that really have none. Its competing phases and elements may have used one too. Put on one zero, their energies agreed within 0.13 meV per atom in nine of ten, but about one magnetic run in fifty ended in another state."}, "notes": ["The moments are spins alone, and a site's is that within a sphere whose radius is about 0.4 of its atom's shortest bond.", "The values with spin–orbit coupling rest on a further run, with no atom moved and the spins started along c. All the others leave it out.", "Without a U, the gap in r²SCAN+rVV10 of a compound with moments on an open d shell can be several times too narrow."], "caution": "Some of these results are doubtful; see the notes after them.", "structure": {"cell": {"a": 4.703, "c": 19.81}, "sites": [["Ba", "2a", 0, 0, 0], ["Ba", "2b", 0, 0, 0.25], ["Mn", "4f", "1/3", "2/3", 0.1506], ["Sb", "4f", "1/3", "2/3", 0.6147], ["O", "2c", "1/3", "2/3", 0.25]], "relaxed_in": "r²SCAN+rVV10", "starting_structure": "a measured one from the Crystallography Open Database"}, "values": {"magnetic_order": "antiferromagnetic", "kind_of_order_is_decided_in_this_method": true, "net_moment_μB_per_formula_unit": 0.0, "site_moments_μB": {"Mn": [3.67, -3.67]}, "with_spin_orbit": {"sizes_of_spin_moments_μB": {"Mn": 3.67}}, "without_it_on_the_same_k_points": {"sizes_of_spin_moments_μB": {"Mn": 3.67}}, "list_of_orders": [{"order": "the ground state's order (spins opposed in all of the Mn–Mn pairs at 4.00 Å, 2/3 at 4.71 Å and 1/3 at 6.56 Å)", "energy_meV_per_magnetic_atom": -103}, {"order": "spins opposed in all of the Mn–Mn pairs at 4.00 Å, 2/3 at 4.71 Å and 2/3 at 6.56 Å", "energy_meV_per_magnetic_atom": -100}, {"order": "spins opposed in all of the Mn–Mn pairs at 4.00 Å, none at 4.71 Å and all at 6.56 Å", "energy_meV_per_magnetic_atom": -72}, {"order": "spins opposed in none of the Mn–Mn pairs at 4.00 Å, 2/3 at 4.71 Å and 1/3 at 6.56 Å", "energy_meV_per_magnetic_atom": -65}, {"order": "parallel spins", "energy_meV_per_magnetic_atom": 0}]}, "ground_state": {"method": "r²SCAN+rVV10", "program": "dft", "energy_above_hull_meV_per_atom": 0}, "notes_on_the_results": {"notes": ["By their coarse meshes of k-points, the list's energies can be several meV off.", "Spins are opposed in all of the Mn–Mn pairs at 3.94 Å and in 2/3 at 4.70 Å. The pairs that O bridges at over 140° are Mn–O–Mn at 3.94 Å (180°), all opposed.", "This is the lowest state found from nine collinear starts. The list's distances and energies, per Mn, are from rougher runs with fewer k-points, on the structure relaxed from parallel spins. With the two compared states relaxed and with the full k-points, this state lies 109 meV per Mn below parallel spins. The list leaves out further states, from −61 up. In the list, the state at 0 is a metal.", "By our own fit to the orders' energies, the couplings compete. So a non-collinear order, which this search leaves out, may be lower.", "In its magnetic order, a distortion strains the crystal by up to 0.4% and shifts atoms by up to 0.02 Å, which is averaged out in the structure that is given."]}}